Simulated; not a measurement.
{"formula": "Sr2MnRhO6", "space_group": "I4/m", "property": "magnetic ordering temperature, exchange couplings and magnons", "method": {"name": "r²SCAN linear response, with a classical Monte Carlo", "program": "The DFT code and UppASD 6.0.2"}, "notes": ["The spins are turned slightly, with all the electrons free to relax, and the energy is mapped on E = −Σ J e·e over pairs of unit vectors, so a positive J favours parallel spins.", "The response leaves out the U with which the crystal was relaxed.", "The Curie–Weiss temperature is much rougher than an ordering temperature, and can have the wrong sign where couplings compete.", "A coupling's neighbours are the number of such pairs that an atom of its first site has, on average.", "An element's sites are numbered as they come in the structure.", "The remaining notes are on the crystal's structure and ground state.", "r²SCAN+U can choose the wrong magnetic order, or give one to a crystal that really has none."], "caution": "Some of these results are doubtful; see the notes after them.", "structure": {"cell": {"a": 5.432, "c": 7.859}, "sites": [["Sr", "4d", 0, 0.5, 0.25], ["Mn", "2a", 0, 0, 0], ["Rh", "2b", 0, 0, 0.5], ["O", "4e", 0, 0, 0.2455], ["O", "8h", 0.2057, 0.283, 0]], "relaxed_in": "r²SCAN+U (U = 1.7 eV on Mn)", "starting_structure": "a calculated one from the Alexandria database"}, "values": {"curie_temperature_K": 242, "mean_field_temperature_K": 272, "curie_weiss_temperature_K": 272, "model_keeps_the_order": true, "magnon_bandwidth_meV": 46, "spin_wave_stiffness_meV_Å2": 309, "exchange_stiffness_pJ_per_m": 4.4, "mean_spins_with_what_they_induce_μB": {"Mn": 4.09}, "chief_couplings": [{"pair": "Mn–Mn", "distance_Å": 5.43, "neighbours": 4, "J_meV": 3.59}, {"pair": "Mn–Mn", "distance_Å": 5.49, "neighbours": 8, "J_meV": 2.6}, {"pair": "Mn–Mn", "distance_Å": 7.68, "neighbours": 4, "J_meV": 4.95}, {"pair": "Mn–Mn", "distance_Å": 7.86, "neighbours": 2, "J_meV": 3.39}, {"pair": "Mn–Mn", "distance_Å": 9.44, "neighbours": 16, "J_meV": 0.15}, {"pair": "Mn–Mn", "distance_Å": 10.99, "neighbours": 8, "J_meV": 0.2}]}, "ground_state": {"method": "r²SCAN+U", "program": "dft", "energy_above_hull_meV_per_atom": 48, "magnetic_order": "ferromagnetic"}, "notes_on_the_results": {"notes": ["An oxide or a halide without a gap is often a false metal, whose couplings can be far from the real crystal's.", "In this calculation it is a metal. The moments on Rh (0.61 μB), O1 (0.14 μB) and O2 (0.12 μB) count as induced, and not as spins. Induced moments are by Hirshfeld's partitioning.", "All of one atom's couplings add up to: Mn +70.4 meV. The model fades them out between 12 and 24 Å, and each sum is of the faded ones, though the chief couplings are given whole.", "In the model this order is stable against every small turn, so no spiral, canting or other order lies lower.", "The magnons are from linear spin-wave theory without anisotropy. The higher magnons would be broadened by the electrons' spin flips.", "The response is on a k-mesh of 729 points, with a smearing of 0.1 eV.", "A metal's distant couplings converge slowly. In our test on 142 metals of up to 16 atoms, by the force theorem, a k-mesh 1.5 times as fine, with the couplings faded out by 36 Å, changed the mean-field temperature by a median 1%. It changed those stiffnesses and magnon speeds that we would give as values by a median 3%, and one in ten by over 14%, and it reversed the order's stability against small turns in 9 of the metals.", "The remaining notes are on the crystal's structure and ground state.", "The crystal comes out as a metal with its U, which suits insulators: a U favours moments, and an order of charges or orbitals that would open a gap can be missed.", "The ground state leaves out spin–orbit coupling, which is strong on Rh, and can change or remove the moments, and with them the order and any gap."]}, "run_times": {"this_property": ["r²SCAN single point (10 atoms, 5×5×5 k-mesh, spin-polarised, light settings): 11 s on 4 vCPUs (AMD EPYC).", "r²SCAN single point with exchange couplings (10 atoms, 9×9×9 k-mesh, spin-polarised): 7.3 min on 4 vCPUs (Intel Xeon).", "UppASD, classical Heisenberg Monte Carlo temperature scan with the model's ground state and spin waves (1 spin and 253 couplings per cell, supercells of some thousands of spins): 5.7 min on 2 vCPUs (AMD EPYC).", "Together these used 41 vCPU-minutes."]}}